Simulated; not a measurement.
{"formula": "BaZn3F9", "space_group": "P6/mmm", "property": "a calculation that gave no result", "of": {"calculation": "magnetocrystalline anisotropy", "settings": {"functional": "r2SCAN", "self-consistent": false}}, "method": {"name": "magnetocrystalline anisotropy, for the crystal as relaxed in r²SCAN", "program": "dft"}, "notes": ["The remaining notes are on the crystal's structure and ground state.", "Without a U, r²SCAN can turn an insulating oxide or halide with moments into a metal.", "r²SCAN can give a metal moments that are too large, or that the real one lacks, and can choose the wrong order."], "caution": "The crystal's structure or ground state is in some doubt; see the notes after the results.", "structure": {"cell": {"a": 7.319, "c": 3.859}, "sites": [["Ba", "1a", 0, 0, 0], ["Zn", "3g", 0.5, 0, 0.5], ["F", "3f", 0.5, 0, 0], ["F", "6m", 0.1907, 0.3814, 0.5]], "relaxed_in": "r²SCAN", "starting_structure": "a calculated one from the Alexandria database"}, "ground_state": {"method": "r²SCAN", "program": "dft", "energy_above_hull_meV_per_atom": 100, "magnetic_order": "ferromagnetic", "kind_of_order_is_decided_in_this_method": false}, "notes_on_the_results": {"notes": ["The anisotropy is not settled, since in r²SCAN the moments shrink to 0.10 μB or less, from 0.09 in the ground state.", "The remaining notes are on the crystal's structure and ground state.", "The magnetic order is undecided, since no order with opposed spins was tried.", "The ground state's Fermi level lies about 0.4 eV below a gap of about 4.4 eV, with 1 hole between them for every 13 atoms."]}, "run_times": {"this_calculation": ["r²SCAN single point with force-theorem magnetic anisotropy (13 atoms, 250 k-points, spin-polarised): 26 s on 16 vCPUs (Intel Xeon)."]}}